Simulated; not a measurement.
{"film": "amorphous InGaZnO₄ (cooled at 3 K/ps)", "defect": "none", "method": "Plane-wave PAW DFT in VASP 6.6.1, with the potentials In_d, Ga_d_GW, Zn, O and H, at 450 eV, in a periodic amorphous cell of about 72 metal atoms, made self-consistent at the one k-point (¼, ¼, ¼). Each run begins with a rough one in PBEsol, which in a charged cell gives a BRMIX warning, as it starts from neutral atoms. Every run is a single point at a structure that r²SCAN relaxed in our DFT code, in a cell that a learned potential had quenched. The O K edge is the absorption of X-rays by one O's 1s electron, in the dipole approximation, as the mean of three polarisations. The cell is made self-consistent, without spin, with a whole 1s electron or half of one taken from that O and from the cell, in the meta-GGA r²SCAN or LAK. With that density held, the empty levels are found at four special k-points. A line's energy is its level, plus the cost in total energy of the whole hole in the same functional, plus one constant for each method, which puts crystalline ZnO's highest peak at 537.6 eV, the median of seven published spectra, which span 1.1 eV. Lines are Gaussians, 1 eV wide at half height, and there are no vibrations or excitations of a second electron. Everything is for 528 to 548 eV. The edge is where the cross-section first reaches 0.25 Mb, the mean energy is weighted by it, and a peak is a maximum that stands out by 3% of the highest. An initial-state shift is the depth of r²SCAN's 1s level with no hole, less the mean in the perfect cell. The O were drawn at random. In, Ga and Zn count as bonded to O within 2.65, 2.35 and 2.5 Å, and to H within 2.45, 2.2 and 2.25, and H to O within 1.3.", "film's_making": "The film is modelled by 8 cubic, periodic and stoichiometric cells of 168 atoms, with no surface and no hydrogen of their own. A learned potential cooled each from a melt, at 3 K/ps from 1,900 to 700 K, at no pressure. r²SCAN relaxed the cells to zero pressure, though a cube keeps a shear stress of about 1 GPa, and aged them: it put a vacancy (neutral, and +2) or a proton at each O, or a hydride beside each metal atom, relaxed, undid that and relaxed again, and kept any form that was over 0.04 eV lower with no O–O or metal–metal bond. A wider search can still find lower ones. A sputtered or ALD film isn't made so, and its structure may differ.", "known_errors": "At three sites in r²SCAN with a whole hole, a 3×3×3 mesh in place of the four k-points changed the cross-section by 1% on average, and moved the edge and peaks by at most 0.1 eV, though a faint peak can come or go. No larger cell was tried, and no second code has repeated a spectrum.", "lab_check": "Six measured peaks of crystalline β-Ga₂O₃, In₂O₃ and Mg(OH)₂ were compared with our nearest ones. On the scale that we had fixed beforehand, from the highest peaks of ZnO and MgO, r²SCAN's with a whole hole were 1.0 eV off on average, or 30% of the peaks' spacing, which misses our bar of 15%. That matched different peaks of MgO, so after seeing the spectra we set the scale here on ZnO alone. On it the miss is 0.5 eV (15%) with a whole hole in either functional, which is no fresh test. Half a hole does as well on the oxides, but gives no separate first peak in the hydroxide. The heights weren't checked, and we found no measured spectrum of a film like these or of a defect.", "series": "O K edges: perfect cells of amorphous InGaZnO₄ (cooled at 3 K/ps)", "cell": {"name": "cell 5", "atoms": "In24 Ga24 Zn24 O96", "side_Å": 12.88, "film's_density_g/cm³": 5.88}, "atoms": [{"O": "atom 165", "neighbours_(and_how_many_O_each_metal_has)": "Ga at 1.88 Å (4 O), Ga at 1.90 Å (5 O), In at 2.10 Å (5 O)", "initial-state_shift_in_r²SCAN_eV": 0.14, "cross-section_in_Mb_at_every_0.5_eV_from_528_eV": {"r²SCAN, whole hole": "0.00 0.00 0.00 0.00 0.00 0.00 0.03 0.10 0.25 0.37 0.42 0.55 0.85 1.11 1.20 1.14 0.93 0.71 0.58 0.64 0.77 0.78 0.71 0.64 0.56 0.52 0.51 0.45 0.41 0.39 0.36 0.34 0.35 0.39 0.39 0.37 0.37 0.39 0.40 0.40 0.42"}, "peaks_in_eV_(and_Mb)": {"r²SCAN, whole hole": "535.1 (1.21), 538.3 (0.79)", "r²SCAN, half a hole": "535.5 (1.39), 537.9 (0.92)", "LAK, whole hole": "534.9 (1.21), 538.3 (0.76)"}, "edge_eV": {"r²SCAN, whole hole": 532.01, "r²SCAN, half a hole": 531.9, "LAK, whole hole": 531.95}, "mean_energy_eV": {"r²SCAN, whole hole": 538.76, "r²SCAN, half a hole": 539.08, "LAK, whole hole": 538.73}}, {"O": "atom 114", "neighbours_(and_how_many_O_each_metal_has)": "Ga at 1.85 Å (4 O), Ga at 1.88 Å (4 O), Ga at 1.89 Å (4 O)", "initial-state_shift_in_r²SCAN_eV": 0.33, "cross-section_in_Mb_at_every_0.5_eV_from_528_eV": {"r²SCAN, whole hole": "0.00 0.00 0.00 0.00 0.00 0.00 0.00 0.01 0.04 0.11 0.21 0.38 0.69 0.97 1.00 0.90 0.86 0.87 0.92 1.06 1.21 1.17 0.98 0.84 0.75 0.66 0.58 0.47 0.40 0.38 0.38 0.36 0.32 0.29 0.29 0.30 0.29 0.26 0.25 0.26 0.30"}, "peaks_in_eV_(and_Mb)": {"r²SCAN, whole hole": "534.8 (1.01), 538.1 (1.22)", "r²SCAN, half a hole": "539.0 (1.33)", "LAK, whole hole": "534.8 (0.94), 538.1 (1.15)"}, "edge_eV": {"r²SCAN, whole hole": 533.15, "r²SCAN, half a hole": 533.28, "LAK, whole hole": 533.08}, "mean_energy_eV": {"r²SCAN, whole hole": 538.85, "r²SCAN, half a hole": 539.39, "LAK, whole hole": 538.83}}, {"O": "atom 108", "neighbours_(and_how_many_O_each_metal_has)": "Ga at 1.82 Å (4 O), Zn at 2.03 Å (4 O), In at 2.10 Å (6 O)", "initial-state_shift_in_r²SCAN_eV": 0.0, "cross-section_in_Mb_at_every_0.5_eV_from_528_eV": {"r²SCAN, whole hole": "0.00 0.00 0.00 0.00 0.00 0.01 0.02 0.07 0.18 0.33 0.54 0.86 1.08 1.06 1.02 0.90 0.74 0.69 0.76 0.78 0.79 0.83 0.81 0.68 0.53 0.48 0.47 0.44 0.44 0.39 0.36 0.35 0.34 0.31 0.29 0.28 0.27 0.28 0.29 0.30 0.34"}, "peaks_in_eV_(and_Mb)": {"r²SCAN, whole hole": "534.1 (1.09), 538.6 (0.84)", "r²SCAN, half a hole": "534.9 (1.07), 538.7 (1.09)", "LAK, whole hole": "534.1 (1.06), 538.7 (0.81)"}, "edge_eV": {"r²SCAN, whole hole": 532.25, "r²SCAN, half a hole": 532.15, "LAK, whole hole": 532.21}, "mean_energy_eV": {"r²SCAN, whole hole": 538.42, "r²SCAN, half a hole": 538.74, "LAK, whole hole": 538.39}}, {"O": "atom 148", "neighbours_(and_how_many_O_each_metal_has)": "Ga at 1.81 Å (4 O), Ga at 1.89 Å (4 O), In at 2.15 Å (6 O)", "initial-state_shift_in_r²SCAN_eV": 0.26, "cross-section_in_Mb_at_every_0.5_eV_from_528_eV": {"r²SCAN, whole hole": "0.00 0.00 0.00 0.00 0.00 0.00 0.00 0.02 0.07 0.20 0.44 0.76 1.01 1.08 0.96 0.84 0.91 1.00 0.93 0.78 0.71 0.73 0.71 0.61 0.56 0.56 0.54 0.49 0.46 0.41 0.35 0.33 0.35 0.35 0.34 0.30 0.27 0.29 0.33 0.33 0.33"}, "peaks_in_eV_(and_Mb)": {"r²SCAN, whole hole": "534.4 (1.08), 536.5 (1.00)", "r²SCAN, half a hole": "534.7 (1.00), 537.0 (1.17), 540.9 (0.76)", "LAK, whole hole": "534.4 (1.06), 536.3 (0.98), 538.6 (0.71), 544.6 (0.35)"}, "edge_eV": {"r²SCAN, whole hole": 532.63, "r²SCAN, half a hole": 532.64, "LAK, whole hole": 532.58}, "mean_energy_eV": {"r²SCAN, whole hole": 538.65, "r²SCAN, half a hole": 539.03, "LAK, whole hole": 538.6}}, {"O": "atom 153", "neighbours_(and_how_many_O_each_metal_has)": "Ga at 1.83 Å (4 O), In at 2.05 Å (5 O), In at 2.23 Å (6 O)", "initial-state_shift_in_r²SCAN_eV": -0.28, "cross-section_in_Mb_at_every_0.5_eV_from_528_eV": {"r²SCAN, whole hole": "0.00 0.00 0.00 0.00 0.00 0.03 0.09 0.21 0.35 0.44 0.67 1.02 1.10 0.94 0.77 0.71 0.75 0.78 0.70 0.60 0.54 0.48 0.47 0.52 0.58 0.63 0.65 0.58 0.45 0.39 0.37 0.35 0.34 0.35 0.34 0.33 0.34 0.35 0.35 0.33 0.34"}, "peaks_in_eV_(and_Mb)": {"r²SCAN, whole hole": "533.8 (1.12), 536.4 (0.78), 540.9 (0.65)", "r²SCAN, half a hole": "534.0 (0.99), 536.2 (0.95), 540.8 (0.82), 546.3 (0.43)", "LAK, whole hole": "533.8 (1.11), 536.4 (0.76), 541.0 (0.62)"}, "edge_eV": {"r²SCAN, whole hole": 531.63, "r²SCAN, half a hole": 531.6, "LAK, whole hole": 531.57}, "mean_energy_eV": {"r²SCAN, whole hole": 538.46, "r²SCAN, half a hole": 538.72, "LAK, whole hole": 538.41}}, {"O": "atom 77", "neighbours_(and_how_many_O_each_metal_has)": "Zn at 1.87 Å (4 O), Ga at 1.93 Å (5 O), In at 2.09 Å (5 O)", "initial-state_shift_in_r²SCAN_eV": -0.27, "cross-section_in_Mb_at_every_0.5_eV_from_528_eV": {"r²SCAN, whole hole": "0.00 0.00 0.00 0.00 0.01 0.06 0.16 0.32 0.43 0.51 0.59 0.67 0.77 0.92 0.90 0.77 0.67 0.61 0.58 0.58 0.61 0.64 0.70 0.76 0.74 0.61 0.48 0.44 0.43 0.41 0.40 0.43 0.47 0.45 0.43 0.43 0.45 0.45 0.44 0.42 0.40"}, "peaks_in_eV_(and_Mb)": {"r²SCAN, whole hole": "534.7 (0.94), 539.7 (0.77), 544.1 (0.47), 546.3 (0.45)", "r²SCAN, half a hole": "534.9 (0.93), 539.8 (1.03), 543.8 (0.56)", "LAK, whole hole": "534.6 (0.92), 539.5 (0.70), 544.1 (0.45), 546.2 (0.46)"}, "edge_eV": {"r²SCAN, whole hole": 531.28, "r²SCAN, half a hole": 531.24, "LAK, whole hole": 531.19}, "mean_energy_eV": {"r²SCAN, whole hole": 538.87, "r²SCAN, half a hole": 539.08, "LAK, whole hole": 538.82}}, {"O": "atom 94", "neighbours_(and_how_many_O_each_metal_has)": "Zn at 2.03 Å (5 O), In at 2.11 Å (5 O), In at 2.19 Å (6 O), Zn at 2.21 Å (5 O)", "initial-state_shift_in_r²SCAN_eV": -0.47, "cross-section_in_Mb_at_every_0.5_eV_from_528_eV": {"r²SCAN, whole hole": "0.00 0.00 0.00 0.00 0.01 0.05 0.16 0.35 0.64 0.92 0.97 0.79 0.58 0.49 0.52 0.58 0.57 0.53 0.60 0.72 0.71 0.74 0.86 0.92 0.88 0.74 0.59 0.49 0.42 0.36 0.31 0.28 0.28 0.30 0.32 0.31 0.32 0.33 0.33 0.31 0.30"}, "peaks_in_eV_(and_Mb)": {"r²SCAN, whole hole": "532.8 (0.99), 535.6 (0.59), 539.5 (0.92), 546.7 (0.33)", "r²SCAN, half a hole": "533.1 (1.02), 539.9 (1.12), 546.3 (0.39)", "LAK, whole hole": "532.7 (0.96), 535.6 (0.57), 539.5 (0.85)"}, "edge_eV": {"r²SCAN, whole hole": 531.27, "r²SCAN, half a hole": 531.07, "LAK, whole hole": 531.19}, "mean_energy_eV": {"r²SCAN, whole hole": 538.33, "r²SCAN, half a hole": 538.48, "LAK, whole hole": 538.32}}, {"O": "atom 164", "neighbours_(and_how_many_O_each_metal_has)": "Ga at 1.79 Å (4 O), Zn at 1.90 Å (4 O), In at 2.15 Å (6 O)", "initial-state_shift_in_r²SCAN_eV": 0.0, "cross-section_in_Mb_at_every_0.5_eV_from_528_eV": {"r²SCAN, whole hole": "0.00 0.00 0.00 0.00 0.00 0.00 0.02 0.08 0.18 0.35 0.56 0.72 0.94 1.15 1.11 0.96 0.85 0.86 0.95 0.89 0.73 0.65 0.62 0.57 0.46 0.40 0.39 0.39 0.39 0.39 0.37 0.33 0.31 0.28 0.25 0.26 0.28 0.29 0.33 0.33 0.34"}, "peaks_in_eV_(and_Mb)": {"r²SCAN, whole hole": "534.6 (1.17), 537.1 (0.95)", "r²SCAN, half a hole": "534.7 (1.08), 537.2 (1.28)", "LAK, whole hole": "534.7 (1.16), 537.1 (0.92)"}, "edge_eV": {"r²SCAN, whole hole": 532.23, "r²SCAN, half a hole": 532.31, "LAK, whole hole": 532.13}, "mean_energy_eV": {"r²SCAN, whole hole": 538.31, "r²SCAN, half a hole": 538.67, "LAK, whole hole": 538.23}}], "mean_spectrum_of_those_atoms": {"cross-section_in_Mb_at_every_0.5_eV_from_528_eV": {"r²SCAN, whole hole": "0.00 0.00 0.00 0.00 0.00 0.02 0.06 0.15 0.27 0.40 0.55 0.72 0.88 0.97 0.93 0.85 0.79 0.76 0.75 0.76 0.76 0.75 0.73 0.69 0.63 0.57 0.53 0.47 0.43 0.39 0.36 0.35 0.34 0.34 0.33 0.32 0.32 0.33 0.34 0.34 0.35", "r²SCAN, half a hole": "0.00 0.00 0.00 0.00 0.01 0.04 0.09 0.18 0.29 0.40 0.51 0.63 0.76 0.88 0.93 0.92 0.88 0.87 0.91 0.93 0.89 0.89 0.90 0.89 0.85 0.79 0.71 0.64 0.56 0.50 0.46 0.44 0.42 0.40 0.38 0.38 0.38 0.39 0.38 0.38 0.40", "LAK, whole hole": "0.00 0.00 0.00 0.00 0.01 0.02 0.07 0.16 0.28 0.42 0.56 0.71 0.86 0.95 0.92 0.84 0.77 0.74 0.72 0.72 0.72 0.72 0.70 0.65 0.59 0.54 0.51 0.46 0.42 0.39 0.36 0.34 0.34 0.33 0.32 0.32 0.32 0.33 0.33 0.33 0.34"}, "peaks_in_eV_(and_Mb)": {"r²SCAN, whole hole": "534.6 (0.97)", "r²SCAN, half a hole": "535.2 (0.93), 537.3 (0.93)", "LAK, whole hole": "534.6 (0.95)"}, "edge_eV": {"r²SCAN, whole hole": 531.94, "r²SCAN, half a hole": 531.84, "LAK, whole hole": 531.87}, "mean_energy_eV": {"r²SCAN, whole hole": 538.58, "r²SCAN, half a hole": 538.9, "LAK, whole hole": 538.54}}, "run_times": ["r²SCAN ground state, with core levels and field gradients, in VASP (168 atoms): 863 s on 16 vCPUs (AMD EPYC).", "r²SCAN single point with a core hole, and its absorption at that density, in VASP, 8 runs (168 atoms): 1,927 to 2,807 s each on 16 vCPUs (AMD EPYC, Intel Xeon).", "r²SCAN single point with half a core hole, and its absorption at that density, in VASP, 8 runs (168 atoms): 1,613 to 2,903 s each on 16 vCPUs (AMD EPYC, Intel Xeon).", "LAK single point with a core hole, and its absorption at that density, in VASP, 8 runs (168 atoms): 1,919 to 3,379 s each on 16 vCPUs (AMD EPYC, Intel Xeon).", "LAK ground state, with core levels and field gradients, in VASP (168 atoms): 1,425 s on 16 vCPUs (Intel Xeon)."]}